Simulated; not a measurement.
{"formula": "PdBr3F", "space_group": "C2/m", "property": "plasma frequency and Fermi velocity", "method": {"name": "r²SCAN", "program": "The DFT code and BoltzTraP2 26.3.1", "known_error": "In our tests on 28 metals, its plasma frequencies missed the measured ones by 13% in the median and were mostly too high, most of all in the magnets Fe and FeSn, at 1.7 and 2.6 times the measured."}, "notes": ["BoltzTraP2 interpolated the bands from 275 irreducible k-points. The sums over the Fermi surface are at 300 K, without spin–orbit coupling. The plasma frequency is Drude's, unscreened. All electrons are taken to have one mean free path λ, which isn't calculated. Correlations that make electrons heavier are left out."], "caution": "Some of these results are doubtful; see the notes after them.", "structure": {"cell": {"a": 9.218, "b": 10.62, "c": 5.675, "beta": 122.25}, "sites": [["Pd", "2a", 0, 0, 0], ["Pd", "2d", 0, 0.5, 0.5], ["Br", "4g", 0, 0.2316, 0], ["Br", "4h", 0, 0.2643, 0.5], ["Br", "4i", 0.2251, 0, 0.495], ["F", "4i", 0.3653, 0, 0.0983]], "relaxed_in": "r²SCAN", "starting_structure": "a calculated one from the Alexandria database"}, "values": {"plasma_frequency_eV": 3.67, "rms_fermi_velocity_1e5_m_per_s": 7.43, "resistivity_times_mean_free_path_1e-16_ohm_m2": 30.4, "lowest_plasma_frequency_eV": 1.42, "highest_plasma_frequency_eV": 6.01, "resistivity_times_mean_free_path_along_best_axis_1e-16_ohm_m2": 12.6, "resistivity_times_mean_free_path_along_worst_axis_1e-16_ohm_m2": 113}, "ground_state": {"method": "r²SCAN", "program": "dft", "energy_above_hull_meV_per_atom": 76, "magnetic_order": "none"}, "notes_on_the_results": {"notes": ["The plasma frequency is 6.01 eV at 2° from c, 1.51 along b and 1.42 at 2° from the normal to the bc plane, with a root mean square of 3.67. On their own k-mesh, these sums have 0.22 states per eV and atom at the Fermi level.", "The resistivity times λ is 12.6 × 10⁻¹⁶ Ω m² at 4° from c, 93.8 along b and 113 at 4° from the normal to the bc plane, with a harmonic mean of 30.4.", "Its free electrons move almost only along one direction. Such a metal often opens a gap by a Peierls distortion, which needs a larger cell or less symmetry than the relaxation allows.", "The remaining notes are on the crystal's structure and ground state.", "In our runs, under 1% of the halogen-rich crystals that began from a measured structure were metals without moments. So the real crystal may distort, split its valences or take moments, and have a gap, though HSE06 seldom opened one in such a metal's own structure."]}, "run_times": {"this_property": ["r²SCAN single point with band energies, 3 runs (10 atoms, 192 k-points): from 11 s (bands at 109 k-points) to 22 s (bands at 275 k-points) on 16 vCPUs (Intel Xeon), summing to 49 s.", "BoltzTraP2, band interpolation and Boltzmann transport, 2 runs (10 atoms, 4 bands): 3 s (109 irreducible k-points) and 3 s (275 irreducible k-points) on 4 vCPUs (Intel Xeon).", "Together these used 13 vCPU-minutes."]}}